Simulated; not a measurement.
{"formula": "CsTl2Bi", "space_group": "Pmmn", "property": "optical response and colour of a metal", "method": {"name": "r²SCAN+rVV10", "program": "dft", "known_error": "In our tests on 21 metals, its reflectance near 633 nm missed the measured one by 4 percentage points in the median, but by 19 to 28 in copper, TiN and AuAl₂, and in an earlier test by 38 in VN."}, "notes": ["The spectrum is that of independent particles, without local fields or spin–orbit coupling. The free electrons' damping isn't calculated, but taken as 0.1 eV. The transitions between bands are smeared by 0.1 eV, and their lifetimes, which would smooth peaks and dips, are left out.", "A reflectance is a flat surface's at normal incidence, and the colour is that of its mirror reflection in daylight. They and ε are means over polarisations. The film is free-standing and has that mean ε, and the sunlight is AM1.5G. The sphere is far smaller than the wavelength, and a value for a range is a mean over photon energy. The dip is the lowest clear local minimum from 390 to 750 nm, and its place is only rough."], "caution": "Some of these results are doubtful; see the notes after them.", "values": {"unscreened_plasma_energy_of_free_electrons_eV": null, "polarisation_of_plasmon_and_onset": "none, as they are those of the mean ε", "lowest_plasmon_eV": null, "interband_onset_eV": null, "reflectance_percent": {"450 nm": 52, "550 nm": 49, "633 nm": 45, "650 nm": 45}, "permittivity_at_633_nm": {"ε1": 7.3, "ε2": 16}, "dip_in_reflectance": {"wavelength_nm": 660, "reflectance_percent": 45}, "interband_ε2": {"0.5 eV": 11, "0.75 eV": 6.6, "1 eV": 18, "1.25 eV": 21, "1.5 eV": 22, "2 eV": 16, "3 eV": 18, "5 eV": 2.9}, "colour_CIELAB": {"L*": 75, "a*": -2, "b*": -5, "C*": 5}, "sunlight_absorbed_by_an_opaque_piece_percent": 51, "daylight_through_a_10_nm_film_percent": 28, "width_of_hyperbolic_range_eV": 0.0, "absorption_of_a_small_sphere_in_water_um2_per_um3": {"400 to 700 nm": 11, "700 to 1350 nm": 3.1}, "mean_interband_ε2_from_800_to_2500_nm": 16}, "structure": {"origin_choice": 2, "cell": {"a": 5.384, "b": 7.247, "c": 8.015}, "sites": [["Cs", "2a", 0.25, 0.25, 0.0743], ["Tl", "4e", 0.25, 0.5163, 0.6564], ["Bi", "2b", 0.25, 0.75, 0.3173]], "relaxed_in": "r²SCAN+rVV10", "starting_structure": "a calculated one from the Alexandria database"}, "ground_state": {"method": "r²SCAN+rVV10", "program": "dft", "energy_above_hull_meV_per_atom": 34, "magnetic_order": "none"}, "notes_on_the_results": {"notes": ["In this method it is a semimetal, whose few free carriers depend on how the Fermi level is smeared. Their plasma energy comes out about 1.1 eV (1.4 along a, 1.1 along b and 0.6 along c), which is too rough to count as a value, and the plasmon gets none either.", "Up to 8 eV, the mean ε₂ of the transitions between bands has local peaks of 23 at 1.4 eV and 18 at 2.7 eV. It is already over 1 at 0.3 eV, the lowest energy that is looked at, so no onset is given.", "At 633 nm, by axis, ε is 3.3 + 27i along a, 4.8 + 14i along b and 14 + 6.0i along c. Depending on the polarisation, it reflects 57% along a, 44% along b and 36% along c, a contrast of 21 points.", "The absorption of a small sphere of it in water has no strong, clear peak between 0.5 and 5 eV, but rises to 176 μm² per μm³ by 5 eV. The sphere's plasmon needs ε₁ near −3.5 and a small ε₂.", "From 2.03 eV to 3.51 eV, ε₁ is negative for one polarisation and positive for another. But to count as hyperbolic it has to be larger in size than ε₂ in both, and no such range is 0.05 eV wide. Within that stretch it comes nearest at 2.99 eV, where ε is −5.3 + 16i along a, −10 + 17i along b and 13 + 20i along c.", "The remaining notes are on the crystal's structure and ground state.", "The crystal lies 34 meV per atom above another structure of this formula, one built by analogy with a form of CsTl₂In, in space group P2_1/m."]}, "run_times": {"this_property": ["r²SCAN+rVV10 single point with independent-particle optics (8 atoms, 200 k-points, 100-point k-mesh for the optics, 133 bands, k·p interpolation between the k-points): 2.7 min on 4 vCPUs (Intel Xeon)."]}}